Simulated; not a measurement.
{"formula": "CsNa3Li12Ge4O16", "space_group": "I4/m", "property": "Bader charges", "method": {"name": "r²SCAN, with Bader's analysis of the density", "program": "our DFT code", "known_error": "In our tests on over 100 crystals, our DFT code's and VASP's mean charges of an element differed by 0.01 e in the median, and by about 0.3 e at most, in perchlorates, where our DFT code's match a calculation with all the electrons."}, "notes": ["A Bader charge is not an oxidation state: in a salt it's usually smaller, and in an alloy it also counts how the atoms share the space.", "Our own script averages the atoms' charges, and gives any maximum of the density on a bond between two like atoms of a non-metal or metalloid to those atoms.", "The remaining notes are on the crystal's structure and ground state.", "The gap in r²SCAN is typically 20 to 30% too narrow, by our tests."], "structure": {"cell": {"a": 11.141, "c": 6.472}, "sites": [["Cs", "2a", 0, 0, 0], ["Na", "2b", 0, 0, 0.5], ["Na", "4d", 0, 0.5, 0.25], ["Li", "8h", 0.0787, 0.284, 0], ["Li", "16i", 0.1013, 0.7662, 0.2547], ["Ge", "8h", 0.2184, 0.5812, 0], ["O", "8h", 0.096, 0.6798, 0], ["O", "8h", 0.1617, 0.4321, 0], ["O", "16i", 0.0894, 0.1938, 0.2748]], "relaxed_in": "r²SCAN", "starting_structure": "a calculated one from the Materials Project"}, "values": {"mean_charges_e": {"Cs": 0.83, "Na": 0.88, "Li": 0.89, "Ge": 2.36, "O": -1.48}, "mean_basin_volumes_Å3": {"Cs": 28.6, "Na": 8.7, "Li": 3.1, "Ge": 8.1, "O": 17.4}}, "ground_state": {"method": "r²SCAN", "program": "our DFT code", "energy_above_hull_meV_per_atom": 1, "magnetic_order": "none"}, "run_times": {"this_property": ["Our DFT code, r²SCAN single point with Bader charges (36 atoms, 96 k-points): 11 s on 16 vCPUs (AMD EPYC)."]}}